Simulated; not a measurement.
{"formula": "Zr2TaIn", "space_group": "P4/mmm", "property": "plasma frequency and Fermi velocity", "method": {"name": "r²SCAN", "program": "The DFT code and BoltzTraP2 26.3.1", "known_error": "In our tests on 28 metals, its plasma frequencies missed the measured ones by 13% in the median and were mostly too high, most of all in the magnets Fe and FeSn, at 1.7 and 2.6 times the measured."}, "notes": ["BoltzTraP2 interpolated the bands from 550 irreducible k-points. The sums over the Fermi surface are at 300 K, without spin–orbit coupling. The plasma frequency is Drude's, unscreened. All electrons are taken to have one mean free path λ, which isn't calculated. Correlations that make electrons heavier are left out."], "values": {"plasma_frequency_eV": 4.14, "rms_fermi_velocity_1e5_m_per_s": 3.94, "resistivity_times_mean_free_path_1e-16_ohm_m2": 11.8, "lowest_plasma_frequency_eV": 2.57, "highest_plasma_frequency_eV": 4.74, "resistivity_times_mean_free_path_along_best_axis_1e-16_ohm_m2": 9.27, "resistivity_times_mean_free_path_along_worst_axis_1e-16_ohm_m2": 26.3}, "structure": {"cell": {"a": 3.539, "c": 6.809}, "sites": [["Zr", "2g", 0, 0, 0.2345], ["Ta", "1c", 0.5, 0.5, 0], ["In", "1d", 0.5, 0.5, 0.5]], "relaxed_in": "r²SCAN", "starting_structure": "a calculated one from the Alexandria database"}, "ground_state": {"method": "r²SCAN", "program": "dft", "energy_above_hull_meV_per_atom": 94, "magnetic_order": "none"}, "notes_on_the_results": {"notes": ["The plasma frequency is 4.74 eV in the ab plane and 2.57 along c, with a root mean square of 4.14. On their own k-mesh, these sums have 0.90 states per eV and atom at the Fermi level.", "The resistivity times λ is 9.27 × 10⁻¹⁶ Ω m² in the ab plane and 26.3 along c, with a harmonic mean of 11.8."]}, "run_times": {"this_property": ["r²SCAN single point with band energies, 5 runs (4 atoms, 512 k-points): from 8 s (bands at 90 k-points) to 14 s (bands at 550 k-points) on 4 vCPUs (AMD EPYC), summing to 56 s.", "BoltzTraP2, band interpolation and Boltzmann transport, 3 runs (4 atoms, 5 bands): from 3 s (224 irreducible k-points) to 5 s (550 irreducible k-points) on 4 vCPUs (AMD EPYC), summing to 12 s.", "Together these used 4.5 vCPU-minutes."]}}